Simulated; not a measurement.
{"formula": "GaAl3P4", "space_group": "P-43m", "property": "point defect", "of": {"defect": "Ga on Al's site"}, "method": {"name": "r²SCAN supercell at one k-point, searched from several starting structures in PBEsol, corrected for its size, and set against HSE06's band edges, with the energies of the states that are stable or nearly so from a larger supercell of 96 atoms", "program": "VASP 6.6.1, with our DFT code for the band edges and the permittivity, and pydefect 0.10.1 for the correction", "known_error": "This sort of defect wasn't checked systematically, but donors' levels deeper than 0.1 eV were 0.4 eV from measured ones on average, and anion vacancies' 0.6 eV; formation energies were 0.5 eV off for Schottky and Frenkel pairs, nearly all in halides, and a like calculation of neutral oxygen vacancies was 0.8 eV off; those tests had no larger supercell."}, "notes": ["An electron that might trap itself beside it wasn't sought. Only the nearest neighbours are listed, so longer bonds may be left out.", "The remaining notes are on the crystal's structure and ground state.", "The gap in r²SCAN is typically 20 to 30% too narrow, by our tests."], "caution": "Some of these results are doubtful; see the notes after them.", "values": {"host_band_gap_eV": 2.31, "stable_charges": [0], "transition_levels": [], "formation_energy_with_fermi_level_at_valence_band_top_eV": {"0": 0.01}, "formation_energy_with_fermi_level_in_mid_gap_eV": 0.01, "growth_for_these_energies": {"favours_the_defect": "most", "chemical_potentials_from_elements_at_0_K_eV": {"Ga": 0.0, "Al": -0.44}, "in_equilibrium_with": ["solid GaP from the Materials Project"]}}, "structure": {"cell": {"a": 5.474}, "sites": [["Ga", "1a", 0, 0, 0], ["Al", "3c", 0, 0.5, 0.5], ["P", "4e", 0.2502, 0.2502, 0.2502]], "relaxed_in": "r²SCAN", "starting_structure": "an ordered model of a disordered alloy, made by putting other elements into a structure from the Materials Project or the Crystallography Open Database and relaxing it with the learned potential PET-OMat"}, "ground_state": {"method": "r²SCAN", "program": "our DFT code", "energy_above_hull_meV_per_atom": 3, "magnetic_order": "none"}, "notes_on_the_results": {"notes": ["Charges from +2 to −2 were calculated, in a supercell of 48 atoms whose images lie 9.5 Å apart. There, at one mean-value k-point, away from Γ, VASP relaxed 14 defect structures with PBEsol, and then, with r²SCAN, the best at each charge that the defect held. A relaxation stops, often at its first step in the second functional, once it is predicted to gain under 4 meV more in the first or 8 meV in the second, and that gain is counted. One that runs out of steps may have up to 50 meV left. The size correction (after Kumagai and Oba) uses a static permittivity of 10.0.", "Aligned by the mean electrostatic potential, HSE06's valence-band top lies 0.30 eV below r²SCAN's, and its conduction-band bottom 0.07 eV above r²SCAN's, whose gap is 1.94 eV with the supercell's settings. Unless it is said below, a deep level stays put while those edges move, so its depth changes by that edge's shift.", "With r²SCAN, VASP also relaxed the states that are stable or nearly so in a larger supercell, of 96 atoms whose images lie 13.4 Å apart, and corrected them likewise. That changed their energies by 0.00 eV at 0. The results include those changes, while the structures and any other state's energy are the first cell's. Counting from the valence-band top, the first cell alone gave no level in the gap.", "The defect is neutral at every Fermi level, with no level in the gap.", "At a charge of 0, it has 4 P at 2.38 Å, where Al had 4 P at 2.37 Å.", "These energies put the crystal 3 meV per atom above its competing phases of other formulas, which is within the functional's error, so it is taken as level with them, which narrows the chemical potentials' range or fixes them.", "With the Fermi level at the valence-band top, the formation energy is 1.35 eV at a charge of +2. By these runs that charge is never stable, and in a larger cell the defect may not keep it."]}, "run_times": {"this_property": ["Our DFT code, r²SCAN single point (8 atoms, 54 k-points): 3 s on 4 vCPUs (AMD EPYC 9R45).", "Our DFT code, HSE06 single point with band energies (8 atoms, 54 k-points, bands at 1 k-point): 11 s on 16 vCPUs (AMD EPYC).", "Our DFT code, r²SCAN single point with band energies (8 atoms, 108 k-points, bands at 4 k-points): 4 s on 4 vCPUs (AMD EPYC).", "Our DFT code, r²SCAN DFPT Γ-point phonons, permittivity and Born charges with their ground state (8 atoms, 5×5×5 k-mesh, 5×5×5 k-mesh for the density and further k-points of its own for the field's response): 39 s on 4 vCPUs (Intel Xeon 6975P-C).", "pydefect, finite-size charge corrections, 14 runs: 1 to 2 s each on 4 vCPUs (AMD EPYC), summing to 25 s.", "Its runs, timed or not, include those on the perfect crystal, and any on an element, but not those behind its hull of competing phases."]}}